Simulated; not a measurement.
{"fragment": "cyclo[C(CH(CH3)2)CHCC(CH3)(O)CHCH]", "formula": "C10H13O", "face": "Ru(10-15)", "about": "Part of a network of reactions for the thermal atomic layer deposition of Ru on itself. The slab was cut from the crystal at rev-vdW-DF2's lattice (a = 2.711, c = 4.276 Å), and is 7.2 Å thick, with its lowest 50% of atoms held. It has narrow (0001) terraces, between steps of both close-packed sorts. In rev-vdW-DF2's tests of this slab with Cl, CO and an adatom, a finer k-mesh than the energies' moved an energy of adsorption by up to 0.01 eV (0.6%), a wider cell (where the site was the same) by 0.01 eV (0.6%), and more held layers by 0.13 eV (7.0%), where the percentages are of those energies' mean size.", "method": "Plane-wave PAW DFT. rev-vdW-DF2 made the structures and vibrations, from starts that learned potentials proposed, and r²SCAN+rVV10, optB88-vdW and RPBE are single points on those structures. optB88-vdW is close kin to rev-vdW-DF2, so their agreement shows little, and RPBE has no dispersion, so it binds large fragments too weakly. A star marks what is adsorbed. Each fragment is alone in its cell on a clean face, where a film that grows is crowded and rough. Energies are electronic, with no zero-point energy unless they say so. The slab is Ru100, with its lowest 50 atoms held, in a cell of 1.69 nm² by 25 Å, with a dipole correction. Its k-mesh is 2×2 shifted for structures and 2×2 shifted for energies, which are extrapolated from a Gaussian smearing of 0.2 eV. Each energy had a search for lower electronic states. rev-vdW-DF2's also tested for a magnet, and the other methods have spin only where it found one. Free molecules and solids were relaxed in rev-vdW-DF2 too, in cells and meshes of their own, and each method has one cutoff for them and the slab. Atoms count as bonded within 1.22 times the sum of their covalent radii plus 0.1 Å, and hollows of different stacking aren't told apart. Wavenumbers are with the slab held still, so by the reduced mass the stretch of a bond to one of its atoms is too low, by up to about half where that atom is much the lighter.", "search": "The learned potential PET-MAD relaxed 112 starts, which were made by docking it at random sites. It then tried 96 changes to the lowest. Another learned potential relaxed 144 more starts. DFT relaxed 4 of the proposed structures.", "known_errors": ["Against 9 binding energies of H, O and small molecules on Ru, Rh and Ir, derived from measurements, the mean absolute error was 0.33 eV (29% of the mean size) in rev-vdW-DF2, 0.49 (43%) in r²SCAN+rVV10, 0.33 (29%) in optB88-vdW and 0.29 (25%) in RPBE. In rev-vdW-DF2, all of them were too strong. RPBE's error is mostly that of NH₃ and two alkanes, which it binds too weakly or not at all. In rev-vdW-DF2, 7 differences between them of over 0.2 eV (0.61 on average) were 25% off, and 100% had the right sign. So rev-vdW-DF2 missed our pass mark (0.2 eV and 25%, with differences under 50% off and 85% right in sign). Trends between faces are barely tested. No measured case had a halogen, a precursor or a large ligand, or was on Mo or a compound.", "A random 75 early fragments were searched again, about three times as hard and from another seed. In rev-vdW-DF2 that found a state over 0.1 eV lower (3% of a mean formation energy) in 6 of them, by at most 0.8 eV. The larger ones among them had had about 50 to 65 starts on PET-MAD, where later ones have 112."], "first_starts_that_became_something_else_on_PET-MAD": {"CH3CH(CH3)C(CHC)CHCHC(CH3)O*": 8, "CH3CH(CH3)C(CHCH)CHCC(CH3)O*": 5, "cyclo[C(C(CH3)(O))CHC(CH(CH3)2)CHCH]*": 3, "cyclo[C(CH(CH3)2)CCC(CH3)(O)CHCH]* + H*": 2, "others": 11}, "formation_energy_eV": {"reaction": "10 CH4(g) + H2O(g) → cyclo[C(CH(CH3)2)CHCC(CH3)(O)CHCH]* + 14.5 H2(g)", "rev-vdW-DF2": 6.8, "r²SCAN+rVV10": 7.58, "optB88-vdW": 6.91, "RPBE": 11.28, "range": "4.48 eV, 55% of their mean size (0.78 eV without RPBE)", "signs": "agree"}, "in_rev-vdW-DF2": {"bonded": "H to 1 Ru; C to 1 Ru (×3); C to 2 Ru (×2); O to 2 Ru", "bonds_to_the_slab_Å": {"H8–Ru(s)": [1.97], "C11–Ru(s)": [2.18], "C12–Ru(s)": [2.48, 2.53], "C14–Ru(s)": [2.06, 2.13], "O20–Ru(s)": [2.04, 2.13], "C21–Ru(s)": [2.18], "C23–Ru(s)": [2.35]}, "own_bonds_Å": {"C1–C5": 1.54, "C5–C7": 1.53, "C5–C11": 1.53, "C11–C12": 1.45, "C12–C14": 1.44, "C14–C15": 1.53, "C15–C16": 1.53, "C15–O20": 1.45, "C15–C21": 1.52, "C11–C23": 1.47, "C21–C23": 1.43}, "bader_charge_e": -1.1, "bader_charges_e": {"C1": 0.02, "C5": 0.09, "C7": -0.02, "C11": -0.1, "C12": -0.13, "C14": -0.31, "C15": 0.49, "C16": 0.02, "O20": -0.97, "C21": -0.11, "C23": -0.15}, "work_function_eV": {"clean": 4.87, "with_it": 4.21}, "d_band_centre_of_the_bonded_atoms_when_clean_eV": -1.45, "largest_move_of_a_slab_atom_Å": 0.11, "wavenumbers_cm-1": "58 91 110 140 173 192 205 213 231 265 271 300 317 338 360 402 464 477 489 524 553 567 581 635 693 735 773 820 826 856 860 887 914 947 949 989 1031 1045 1073 1084 1095 1140 1152 1193 1214 1269 1279 1301 1308 1337 1343 1355 1373 1390 1423 1425 1443 1447 1493 2521 2832 2841 2881 2931 2932 2957 2995 2997 3001 3004 3011 3031", "poses_and_their_eV_above_it_on_the_structures_mesh": [["H to 1 Ru; C to 1 Ru (×3); C to 2 Ru (×2); O to 2 Ru", 0.0], ["C to 1 Ru (×3); C to 2 Ru (×2); O to 2 Ru", 0.0], ["H to 1 Ru; C to 1 Ru (×4); C to 2 Ru; O to 2 Ru", 0.01], ["C to 1 Ru (×2); C to 2 Ru (×3); H to 1 Ru; O to 2 Ru", 0.34]], "structure_Å": "C1 0.00 0.00 3.79; H2 0.88 0.65 3.70; H3 0.22 -0.77 4.54; H4 -0.84 0.61 4.16; C5 -0.34 -0.65 2.44; H6 0.55 -1.23 2.11; C7 -1.49 -1.64 2.60; H8 -1.40 -2.50 1.86; H9 -2.49 -1.18 2.57; H10 -1.42 -2.18 3.56; C11 -0.54 0.43 1.37; C12 0.66 1.06 0.87; H13 1.58 0.45 0.94; C14 0.81 2.48 0.65; C15 -0.19 3.39 1.36; C16 0.27 3.75 2.77; H17 0.37 2.84 3.39; H18 -0.45 4.42 3.25; H19 1.25 4.24 2.73; O20 -0.34 4.64 0.65; C21 -1.57 2.75 1.36; H22 -2.34 3.36 1.85; C23 -1.70 1.33 1.44; H24 -2.61 0.95 1.95; Ru(s) -2.07 -2.37 0.01; Ru(s) -0.83 -0.15 -0.71; Ru(s) 0.49 2.11 -1.43; Ru(s) 2.54 3.23 -0.17; Ru(s) -0.84 4.51 -1.42; Ru(s) 1.25 5.62 -0.17; Ru(s) -2.17 2.25 -0.67"}, "run_times": ["a search for a fragment's poses with the learned potential PET-MAD (124 atoms): 1,344 s on 16 vCPUs (AMD EPYC).", "relaxations with a learned potential, and not DFT (124 atoms): 34 s on one shared H100.", "rev-vdW-DF2 relaxation of a slab, 5 runs (100 to 124 atoms): 60 to 1,190 s each on 16 vCPUs (AMD EPYC, Intel Xeon).", "rev-vdW-DF2 single point on a slab, with a search for lower electronic states, 3 runs (100 to 124 atoms): 44 to 722 s each on 16 vCPUs (AMD EPYC).", "r²SCAN+rVV10 single point on a slab, with a search for lower electronic states, 2 runs (100 to 124 atoms): 226 to 442 s each on 16 vCPUs (AMD EPYC, Intel Xeon).", "optB88-vdW single point on a slab, with a search for lower electronic states, 2 runs (100 to 124 atoms): 54 to 95 s each on 16 vCPUs (AMD EPYC).", "RPBE single point on a slab, with a search for lower electronic states, 2 runs (100 to 124 atoms): 59 to 67 s each on 16 vCPUs (AMD EPYC, Intel Xeon).", "rev-vdW-DF2 force constants of an adsorbate by finite differences in the DFT code, 4 runs (124 atoms): 1,400 to 4,910 s each on 16 vCPUs (AMD EPYC, Intel Xeon)."]}